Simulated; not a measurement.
{"formula": "MgSnAs2", "space_group": "I-42d", "property": "relaxed structure and formation energy", "method": {"name": "r²SCAN+rVV10", "program": "dft", "known_error": "On compounds with a large volume per atom in our tests, it missed measured formation enthalpies by 0.06 eV per atom and volumes by 1.7% on average. Its competing phases and elements may have used any of our builds. Put on one zero, their energies agreed within 0.13 meV per atom in nine of ten, but about one magnetic run in fifty ended in another state."}, "notes": ["A learned potential took the relaxation's first steps, and DFT finished it. No distortion of lower symmetry was looked for, except any that an order of spins or orbitals brings, so the crystal may be unstable against one.", "The values with spin–orbit coupling rest on a further run, with no atom moved. All the others leave it out.", "The hull is built from a list of measured and predicted phases of these elements, in the same method. Most of those were relaxed by a learned potential and then loosely by DFT, which in a few left the potential's cell as it was.", "Our list of phases has no other structure of this formula, so none was compared.", "The relaxed crystal is itself among the listed phases, one from the Materials Project."], "caution": "Some of these results are doubtful; see the notes after them.", "structure": {"cell": {"a": 6.072, "c": 11.871}, "sites": [["Mg", "4a", 0, 0, 0], ["Sn", "4b", 0, 0, 0.5], ["As", "8d", 0.2499, 0.25, 0.125]], "relaxed_in": "r²SCAN+rVV10", "before_relaxation": {"source": "a calculated one from the Materials Project", "space_group": "I-42d", "cell": {"a": 6.097, "c": 11.921}, "sites": [["Mg", "4a", 0, 0, 0], ["Sn", "4b", 0, 0, 0.5], ["As", "8d", 0.25, 0.25, 0.125]]}}, "values": {"formation_energy_eV_per_atom": -0.402, "energy_above_hull_meV_per_atom": 0, "cohesive_energy_eV_per_atom": 3.25, "band_gap_eV": 1.01, "gap_is_direct": true, "least_direct_gap_eV": 1.01, "density_g_per_cm3": 4.44, "volume_Å3_per_atom": 27.35, "magnetic_order": "none", "formation_energy_with_spin_orbit_eV_per_atom": -0.4, "band_gap_with_spin_orbit_eV": 0.94, "least_direct_gap_with_spin_orbit_eV": 0.94, "dimensions_of_bonding": 3, "is_polar": false, "nearest_neighbours_Å": {"Mg–As": 2.61, "Sn–As": 2.61}, "neighbours": {"Mg": "4 As at 2.61 Å [MgAs₄ tetrahedron]", "Sn": "4 As at 2.61 Å [SnAs₄ tetrahedron]", "As": "2 Mg at 2.61 Å and 2 Sn at 2.61 Å"}, "lowest_mixture_of_other_formulas": [{"formula": "SnAs", "space_group": "I4mm", "share_of_atoms": 0.5, "formation_energy_eV_per_atom": -0.094, "structure_is_by_analogy": true}, {"formula": "Mg3As2", "space_group": "Ia-3", "share_of_atoms": 0.375, "formation_energy_eV_per_atom": -0.78, "structure_is_from": "the Materials Project"}, {"formula": "MgAs4", "space_group": "P4_12_12", "share_of_atoms": 0.125, "formation_energy_eV_per_atom": -0.303, "structure_is_from": "the Materials Project"}], "energy_above_that_mixture_meV_per_atom": -24}, "notes_on_the_results": {"notes": ["Through its 4 As, Mg shares corners with 4 Mg (Mg–As–Mg 109°) and 8 Sn. Through its 4 As, Sn shares corners with 8 Mg and 4 Sn (Sn–As–Sn 109°).", "The formation energy is relative to hcp Mg, grey Sn and grey As.", "No moments survive from a start with parallel spins.", "The band gap is direct, at Γ.", "At its size, the gap in r²SCAN+rVV10 is typically 20 to 40% too narrow, by our tests, and can be under half the real one."]}, "run_times": {"relaxation_and_ground_state": ["r²SCAN+rVV10 single point, 3 runs (8 atoms): from 7 s (32 k-points) to 10 s (200 k-points) on 4 vCPUs, summing to 26 s.", "r²SCAN+rVV10 relaxation (8 atoms, 75 k-points, 5 steps): 9 s on 4 vCPUs (AMD EPYC 9R45).", "r²SCAN+rVV10 single point with band energies, 2 runs (8 atoms, 75 k-points): 12 s (bands at 3 k-points) and 17 s (bands at 49 k-points) on 4 vCPUs (Intel Xeon).", "r²SCAN+rVV10+SOC single point with band energies (8 atoms, 32 k-points, bands at 9 k-points): 15 s on 4 vCPUs (Intel Xeon 6975P-C).", "Together these used 5.3 vCPU-minutes."]}}